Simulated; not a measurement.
{"formula": "C18H28Br2", "space_group": "P-1", "property": "spin–orbit splittings at the band edges", "method": {"name": "r²SCAN with spin–orbit coupling", "program": "dft", "known_error": "In our tests on 11 semiconductors with no atom heavier than tellurium, r²SCAN's split-off energies were typically 5% under the measured ones (in Carrier and Wei, arXiv:cond-mat/0403409), while its gaps are usually too narrow, and its spin splittings have had only one test against measurement (Sakano et al., arXiv:1205.3005)."}, "notes": ["The bands, and so the gap, were made self-consistent with spin–orbit coupling, with no atom moved.", "The crystal has an inversion, which with time reversal keeps every level twofold, so no band's spins are split.", "Coordinates of k are in the reciprocal axes of the conventional cell.", "The remaining notes are on the crystal's structure and ground state.", "In a crystal of molecules, the gap in r²SCAN+rVV10 was typically 35 to 45% narrower than by G₀W₀ in our tests."], "values": {"r²SCAN_gap_without_the_coupling_eV": 4.25, "r²SCAN_gap_with_the_coupling_eV": 4.24, "valence_top_at": "near k = (0.04, 0.38, −0.08)", "conduction_bottom_at": "zone-boundary point k = (0.5, −0.5, 0)", "valence_spin_splitting_meV": 0, "valence_spin_splitting_coefficient_α_eV_Å": 0, "conduction_spin_splitting_meV": 0, "conduction_spin_splitting_coefficient_α_eV_Å": 0}, "structure": {"cell": {"a": 6.643, "b": 7.604, "c": 9.659, "alpha": 108.95, "beta": 99.37, "gamma": 108.21}, "sites": [["C", "2i", 0.0329, 0.0358, 0.3043], ["C", "2i", 0.0439, 0.5096, 0.8697], ["C", "2i", 0.1427, 0.0593, 0.8501], ["C", "2i", 0.1708, 0.5978, 0.1358], ["C", "2i", 0.2215, 0.6105, 0.0038], ["C", "2i", 0.2642, 0.1543, 0.3035], ["C", "2i", 0.3714, 0.1685, 0.84], ["C", "2i", 0.4345, 0.2324, 0.4582], ["C", "2i", 0.4526, 0.7248, 0.0053], ["H", "2i", 0.017, 0.8647, 0.6103], ["H", "2i", 0.0387, 0.9164, 0.3431], ["H", "2i", 0.0984, 0.1657, 0.9345], ["H", "2i", 0.1462, 0.9425, 0.8926], ["H", "2i", 0.2633, 0.2808, 0.2725], ["H", "2i", 0.3, 0.6729, 0.2443], ["H", "2i", 0.31, 0.0569, 0.2136], ["H", "2i", 0.3617, 0.2777, 0.7904], ["H", "2i", 0.3997, 0.3412, 0.5469], ["H", "2i", 0.4167, 0.0592, 0.759], ["H", "2i", 0.3966, 0.6938, 0.5433], ["H", "2i", 0.4287, 0.1077, 0.4927], ["H", "2i", 0.4464, 0.8344, 0.9554], ["H", "2i", 0.5039, 0.6203, 0.9249], ["Br", "2i", 0.0951, 0.5159, 0.6829]], "relaxed_in": "r²SCAN+rVV10", "starting_structure": "a measured one from the Crystallography Open Database"}, "ground_state": {"method": "r²SCAN+rVV10", "program": "dft", "energy_above_hull_meV_per_atom": 65, "magnetic_order": "none"}, "notes_on_the_results": {"notes": ["Without the coupling, neither edge is a threefold level that lies clear of the other bands, so no split-off energy is given.", "The remaining notes are on the crystal's structure and ground state.", "Its volume ends 5% smaller than in the measured structure from which it began. The calculation leaves out thermal and zero-point expansion."]}, "run_times": {"this_property": ["r²SCAN single point, 2 runs (48 atoms): 4 s (36 k-points) and 13 s (120 k-points) on 16 vCPUs (AMD EPYC).", "r²SCAN single point with band energies, 3 runs (48 atoms, 36 k-points): from 8 s (bands at 54 k-points) to 13 s (bands at 117 k-points) on 16 vCPUs (AMD EPYC), summing to 30 s.", "r²SCAN+SOC single point with band energies (48 atoms, 36 k-points, with a search for the band edges over many further k-points): 21 s on 16 vCPUs (AMD EPYC).", "Together these used 18 vCPU-minutes."]}}